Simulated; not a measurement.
{"material": "amorphous Hf₅₂Al₃₅Ti₁₃ oxide", "family": "amorphous high-κ oxides", "design": {"base": "Hf", "second": "Ti", "second_percent": 13, "third": "Al", "third_percent": 35, "fourth": null, "fourth_percent": 0, "nitrogen": 0}, "nominal_atomic_percent": {"Al": 12.39, "Hf": 18.41, "O": 64.6, "Ti": 4.6}, "method": "One cell of this glass, which learned potentials quenched from the melt and DFT then relaxed. One cell's values scatter about the glass's. Springs kept the hot anions from pairing. So fast a quench leaves more disorder than a real glass has, and the composition may really crystallise or unmix. VASP then calculated the cells in r²SCAN+rVV10 at one k-point, without spin. A cell counts as relaxed if no force is over 0.15 eV/Å. A learned potential proposes how the ions follow a strain or a field, and directions in which it slides are pinned. That can leave one cell's modulus a fifth too high. The moduli are Voigt's averages, an upper bound. Neighbours are counted within 1.32 times the cation's usual distance to its three nearest anions, and their means are over the cations. The mean bond length averages each kind of bond's median. The formation energy is from the elements' crystals and molecules, whose runs had their own cutoff and k-meshes, with no correction. The electrons' responses are plain r²SCAN's. The spectrum is of independent electrons on a finer mesh, with the empty bands raised by HSE06's shift. Tauc's line is fitted where α is 30,000 to 200,000 per cm, and no gap is given where it ends well below the cells' lowest transitions. The index is at 633 nm, from ε∞ in a finite field, with that spectrum's dispersion.", "check_against_measurements": {"summary": "Against measurements on dense films and bulk glasses of oxides and oxynitrides, this method's mean error, and its root-mean-square error in a change, were: density 1% low and 5% (45 cases); Young's modulus 18% low and 21% (29 cases); index 1% high and 3% (34 cases); dielectric constant κ 3% low and 37% (76 cases); Tauc gap 13% low and 23% (31 cases, and 1 with no value). Over amorphous materials of all sorts, they were 1% high and 2% for 50 bond lengths, and 1% high and 13% for 53 coordination numbers. No formation energy or thermal conductivity was compared.", "properties": {"density": {"bar": "met", "least_change_taken_as_resolved": "12%"}, "Young's modulus": {"bar": "missed, with an error in a change of 21% (23% among films), against a bar of 11% and 64% for predicting no change", "least_change_taken_as_resolved": "26%"}, "refractive index": {"bar": "missed, with an error in a change of 4.1% among films, against a bar of 3.5% and 19% for predicting no change", "least_change_taken_as_resolved": "7%"}, "dielectric constant κ": {"bar": "missed, with an error in a change of 37% (45% among films), against a bar of 15% and 90% for predicting no change", "least_change_taken_as_resolved": "57%"}, "Tauc gap": {"bar": "missed, with an error in a change of 23%, against a bar of 9% and 39% for predicting no change", "least_change_taken_as_resolved": "26%"}, "mean bond length": {"bar": "missed, with an error in a change of 2.7% among films, against a bar of 2% and 22% for predicting no change", "least_change_taken_as_resolved": "4%"}, "mean coordination number": {"bar": "missed, with an error in a change of 13% (15% among films), against a bar of 10% and 69% for predicting no change", "least_change_taken_as_resolved": "17%"}}}, "atoms_in_the_cell": {"Al": 12, "Hf": 18, "O": 64, "Ti": 5}, "density_g_per_cm3": 6.915, "youngs_modulus_gpa": 142.004, "mean_coordination": 5.714, "mean_bond_length_angstrom": 2.004, "formation_energy_ev_per_atom": -3.503, "bulk_modulus_gpa": 113.515, "shear_modulus_gpa": 54.976, "failures": [], "structure_from_the_learned_potential": {"cubic_cell_side_angstrom": 10.516, "positions_angstrom": {"Al": [[1.768, 2.849, 6.29], [5.976, 7.651, 9.162], [9.77, 2.591, 4.634], [7.864, 0.371, 5.12], [5.865, 2.806, 8.561], [10.498, 5.601, 3.795], [4.652, 7.569, 6.224], [10.335, 8.77, 8.37], [3.28, 4.626, 8.599], [3.498, 7.683, 9.562], [0.527, 4.052, 8.701], [7.124, 1.745, 0.132]], "Hf": [[8.073, 7.785, 5.479], [2.21, 9.948, 6.123], [4.426, 3.1, 0.889], [10.281, 1.134, 10.386], [3.204, 0.666, 8.813], [8.319, 5.936, 8.561], [10.349, 10.241, 3.387], [9.632, 4.011, 1.354], [1.997, 9.462, 0.929], [4.771, 0.243, 3.018], [2.304, 5.364, 0.729], [3.938, 4.684, 4.101], [2.214, 7.79, 3.737], [1.8, 2.283, 2.873], [6.939, 2.887, 3.631], [7.643, 9.778, 1.598], [8.817, 2.77, 7.298], [10.027, 7.255, 0.642]], "O": [[4.427, 5.805, 5.907], [8.175, 3.275, 5.286], [2.731, 4.1, 2.283], [3.604, 1.564, 2.03], [1.365, 9.144, 7.65], [6.078, 8.02, 5.331], [7.27, 8.598, 8.658], [6.215, 0.991, 4.446], [7.368, 1.653, 8.663], [0.229, 5.808, 1.969], [9.744, 7.202, 9.082], [8.739, 2.399, 0.432], [5.149, 1.984, 7.084], [4.852, 4.286, 8.05], [0.657, 8.41, 2.337], [1.454, 0.34, 2.289], [9.552, 10.317, 8.954], [4.64, 5.209, 0.773], [6.79, 10.242, 6.533], [6.404, 6.553, 2.066], [7.263, 6.245, 6.803], [4.664, 1.732, 9.671], [0.984, 9.196, 4.711], [9.198, 6.498, 4.495], [4.035, 10.049, 7.268], [8.87, 0.923, 6.497], [8.463, 9.444, 4.171], [3.909, 6.574, 3.221], [1.723, 0.748, 10.183], [5.176, 3.618, 2.798], [2.189, 1.324, 7.087], [9.13, 8.625, 6.947], [8.382, 8.057, 1.163], [9.653, 4.694, 7.87], [2.648, 3.244, 4.776], [7.755, 4.125, 2.242], [8.686, 1.402, 3.763], [1.96, 4.032, 7.633], [3.76, 0.376, 4.76], [0.643, 1.392, 4.338], [2.678, 7.357, 0.888], [2.956, 3.699, 10.111], [0.555, 8.761, 10.268], [4.621, 7.573, 8.049], [7.183, 3.937, 7.813], [6.399, 1.362, 1.865], [7.226, 10.484, 10.356], [10.334, 2.439, 8.805], [9.5, 0.041, 1.529], [6.566, 6.065, 9.597], [2.742, 6.137, 9.248], [10.305, 3.833, 3.447], [3.214, 8.253, 5.457], [0.573, 4.848, 10.277], [3.257, 9.412, 9.787], [8.606, 5.438, 0.203], [5.726, 3.925, 5.05], [6.274, 3.357, 10.445], [5.915, 9.137, 2.477], [5.028, 7.9, 0.084], [0.588, 2.58, 1.294], [0.051, 3.065, 6.134], [1.596, 6.021, 4.316], [3.487, 9.13, 2.503]], "Ti": [[6.62, 5.249, 0.856], [5.15, 0.532, 6.153], [5.97, 4.868, 6.582], [7.845, 10.252, 8.2], [4.88, 7.563, 1.914]]}}, "structure_relaxed_by_dft": {"cubic_cell_side_angstrom": 10.485, "positions_angstrom": {"Al": [[1.708, 2.822, 6.249], [5.877, 7.468, 9.133], [9.668, 2.521, 4.684], [7.818, 0.367, 5.105], [5.795, 2.824, 8.605], [0.077, 5.478, 3.761], [4.678, 7.537, 6.15], [10.31, 8.741, 8.316], [3.26, 4.628, 8.524], [3.347, 7.74, 9.377], [0.474, 3.996, 8.657], [7.064, 1.765, 0.203]], "Hf": [[8.091, 7.597, 5.37], [2.202, 9.9, 6.127], [4.399, 3.174, 0.982], [10.308, 1.02, 10.379], [3.316, 0.796, 8.746], [8.466, 6.331, 8.413], [10.314, 10.241, 3.41], [9.703, 3.947, 1.306], [2.09, 9.584, 0.871], [4.723, 0.163, 3.032], [2.3, 5.412, 0.675], [3.862, 4.666, 4.092], [2.191, 7.781, 3.737], [1.755, 2.301, 2.888], [6.902, 2.879, 3.605], [7.598, 9.727, 1.722], [8.802, 2.778, 7.284], [10.179, 7.424, 0.812]], "O": [[4.498, 5.797, 5.753], [8.106, 3.409, 5.167], [2.713, 4.07, 2.244], [3.618, 1.589, 2.105], [1.407, 9.053, 7.698], [6.126, 8.089, 5.351], [7.25, 8.405, 8.695], [6.177, 0.923, 4.474], [7.266, 1.642, 8.759], [0.367, 5.781, 1.96], [10.042, 7.266, 9.271], [8.732, 2.352, 0.393], [4.859, 1.849, 7.327], [4.838, 4.302, 7.986], [0.636, 8.451, 2.409], [1.42, 0.377, 2.287], [9.358, 10.26, 8.667], [4.47, 5.455, 0.845], [6.851, 10.367, 6.684], [6.522, 6.469, 2.027], [7.288, 6.104, 6.651], [4.752, 1.752, 9.834], [0.95, 9.158, 4.761], [9.188, 6.396, 4.284], [4.039, 9.961, 7.235], [8.994, 1.14, 6.165], [8.456, 9.388, 4.228], [3.816, 6.552, 3.13], [1.838, 0.92, 10.101], [5.225, 3.811, 2.756], [2.133, 1.291, 7.045], [9.206, 7.928, 7.022], [8.415, 8.067, 1.228], [9.509, 4.728, 7.969], [2.614, 3.207, 4.759], [7.816, 4.073, 2.185], [8.581, 1.415, 3.699], [1.937, 3.957, 7.624], [3.743, 0.333, 4.796], [0.635, 1.388, 4.391], [2.19, 7.476, 0.561], [3.063, 3.753, 10.064], [0.333, 9.314, 10.41], [4.586, 7.524, 7.954], [7.046, 3.7, 7.616], [6.35, 1.388, 1.911], [7.116, 10.409, 10.41], [10.261, 2.364, 8.741], [9.386, 0.127, 1.616], [6.705, 5.979, 9.46], [2.701, 6.132, 9.119], [10.361, 3.719, 3.399], [3.222, 8.218, 5.419], [0.618, 4.67, 10.251], [3.313, 9.495, 9.69], [8.705, 5.515, 0.264], [5.534, 3.658, 5.082], [6.273, 3.466, 10.476], [5.86, 9.051, 2.469], [4.868, 7.812, 0.018], [0.601, 2.482, 1.241], [0.021, 3.233, 6.098], [1.655, 5.951, 4.346], [3.391, 9.081, 2.463]], "Ti": [[6.937, 5.193, 0.784], [5.127, 0.525, 6.19], [5.99, 4.734, 6.478], [7.58, 10.219, 8.5], [4.94, 7.242, 1.806]]}}, "run_times": ["melt and quench on the learned potential PET-MAD-S 1.6 (with VASP's single points, to correct its pressure), 6 runs (96 to 99 atoms): 5,715 to 6,607 s each on 4 vCPUs (AMD EPYC, Intel Xeon).", "r²SCAN+rVV10 relaxation in VASP, 6 runs (96 to 99 atoms): 305 to 5,343 s each on 16 vCPUs (AMD EPYC, Intel Xeon).", "r²SCAN response to a field in VASP, 4 runs (96 to 99 atoms): 705 to 1,141 s each on 16 vCPUs (AMD EPYC, Intel Xeon).", "r²SCAN+rVV10 force constants in VASP, 4 runs (96 to 99 atoms): 689 to 1,286 s each on 16 vCPUs (AMD EPYC, Intel Xeon).", "r²SCAN+rVV10 elastic constants in VASP, 6 runs (96 to 99 atoms): 927 to 1,545 s each on 16 vCPUs (AMD EPYC, Intel Xeon).", "HSE06 levels in VASP, 4 runs (96 to 99 atoms): 115 to 273 s each on 16 vCPUs (AMD EPYC, Intel Xeon).", "r²SCAN optical spectrum in VASP, 4 runs (96 to 99 atoms): 536 to 832 s each on 16 vCPUs (AMD EPYC, Intel Xeon)."]}